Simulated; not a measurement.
{"formula": "Tb2Pd2Sn", "space_group": "P4/mbm", "property": "optical response and colour of a metal", "method": {"name": "r²SCAN", "program": "our DFT code", "known_error": "In our tests on 21 metals, its reflectance near 633 nm missed the measured one by 4 percentage points in the median, but by 19 to 28 in copper, TiN and AuAl₂, and in an earlier test by 38 in VN."}, "notes": ["The spectrum is that of independent particles, without local fields or spin–orbit coupling. The free electrons' damping isn't calculated, but taken as 0.1 eV. The transitions between bands are smeared by 0.1 eV, and their lifetimes, which would smooth peaks and dips, are left out.", "A reflectance is a flat surface's at normal incidence, and the colour is that of its mirror reflection in daylight. They and ε are means over polarisations. The film is free-standing and has that mean ε, and the sunlight is AM1.5G. The sphere is far smaller than the wavelength, and a value for a range is a mean over photon energy. The dip is the lowest clear local minimum from 390 to 750 nm, and its place is only rough.", "The 4f electrons of Tb are held in the core, so every transition from or to them is missing.", "The lowest plasmon is taken as the first energy at which ε₁ rises through zero with an ε₂ under 2, or under 5 if that zero is sharp. The strongest peak of energy loss can lie far higher. Over 8 eV ε₁ often grazes zero, so the plasmon can be many eV wide, and another zero could have counted. Its energy hasn't been tested against measurement.", "The remaining notes are on the crystal's structure and ground state.", "Tb is calculated as trivalent, with its 4f electrons held in the core, so their moment and levels are left out. Its PAW file is pslibrary's, regenerated with an added f projector that was set by agreement with VASP.", "The ground state's values with spin–orbit coupling are our DFT code's without it, plus the changes that VASP finds in r²SCAN, since our DFT code can't add it with our PAW files that hold 4f electrons in the core."], "caution": "The crystal's structure or ground state is in some doubt; see the notes after the results.", "values": {"unscreened_plasma_energy_of_free_electrons_eV": 4.21, "least_unscreened_plasma_energy_over_polarisations_eV": 3.57, "polarisation_of_plasmon_and_onset": "along c", "lowest_plasmon_eV": 12.7, "interband_onset_eV": null, "reflectance_percent": {"450 nm": 46, "550 nm": 47, "633 nm": 50, "650 nm": 50}, "permittivity_at_633_nm": {"ε1": 0.48, "ε2": 16}, "dip_in_reflectance": {"wavelength_nm": 530, "reflectance_percent": 46}, "interband_ε2": {"0.5 eV": 52, "0.75 eV": 50, "1 eV": 35, "1.25 eV": 22, "1.5 eV": 16, "2 eV": 16, "3 eV": 16, "5 eV": 6.5}, "colour_CIELAB": {"L*": 75, "a*": 2, "b*": 0, "C*": 2}, "sunlight_absorbed_by_an_opaque_piece_percent": 43, "daylight_through_a_10_nm_film_percent": 29, "width_of_hyperbolic_range_eV": 0.0, "absorption_of_a_small_sphere_in_water_um2_per_um3": {"400 to 700 nm": 16, "700 to 1350 nm": 6.5}, "mean_interband_ε2_from_800_to_2500_nm": 35}, "structure": {"cell": {"a": 7.675, "c": 3.72}, "sites": [["Tb", "4g", 0.1748, 0.6748, 0], ["Pd", "4h", 0.3728, 0.8728, 0.5], ["Sn", "2b", 0, 0, 0.5]], "relaxed_in": "r²SCAN", "starting_structure": "a calculated one from the Open Quantum Materials Database"}, "ground_state": {"method": "r²SCAN", "program": "our DFT code", "energy_above_hull_meV_per_atom": 0, "magnetic_order_without_4f_moments": "none"}, "notes_on_the_results": {"notes": ["The free electrons' plasma energy is 4.21 eV (3.6 across c and 5.3 along c). The plasmon is given for light polarised along c, where the crystal conducts best. That polarisation's ε₁ first rises through zero at 2.07 eV, but with an ε₂ of 11 that is too damped to count as a plasmon. The lowest zero that is sharp, or has little loss, is the plasmon at 12.70 eV.", "For light polarised along c, the ε₂ of the transitions between bands is already over 1 at 0.3 eV, the lowest energy that is looked at, so no onset is given. A clear window, in which it stays under 1 just above the plasmon, is looked for only where the plasmon lies under 5 eV.", "At 633 nm, by axis, ε is 1.4 + 18i across c and −1.4 + 12i along c. Depending on the polarisation, it reflects 51% across c and 47% along c, a contrast of 3 points by the unrounded values.", "The absorption of a small sphere of it in water has no strong, clear peak between 0.5 and 5 eV, but rises to 81 μm² per μm³ by 5 eV. The sphere's plasmon needs ε₁ near −3.5 and a small ε₂.", "From 1.51 eV to 2.06 eV, ε₁ is negative for one polarisation and positive for another, and that is the widest of several such stretches. But to count as hyperbolic it has to be larger in size than ε₂ in both, and no such range is 0.05 eV wide. Within that stretch it comes nearest at 1.96 eV, where ε is 1.4 + 18i across c and −1.4 + 12i along c.", "The remaining notes are on the crystal's structure and ground state.", "Learned potentials relaxed some other structures of this formula and put them higher, and DFT didn't calculate them, so one may still be lower."]}, "run_times": {"this_property": ["Our DFT code, r²SCAN single point with independent-particle optics (10 atoms, 256 k-points, 103 empty bands): 37 min on 4 vCPUs (AMD EPYC)."]}}